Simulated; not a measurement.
{"formula": "BaSrZrO4", "space_group": "I4mm", "property": "Raman spectrum", "method": {"name": "harmonic modes at Γ, from force constants, Born charges and Raman tensors by perturbation theory in r²SCAN, with Placzek's formula for a powder's areas at 532 nm and 300 K, off resonance", "program": "The DFT code, with our own scripts for the modes, their symmetries and their areas", "known_error": "In our tests on 40 insulators, half of 110 measured Raman lines were met within 1.4%, and nine in ten within 7%; the line of largest area was the one that is measured strongest in 8 of 10 crystals (whose spectra we took from memory), and no efficiency was set against a measured one."}, "notes": ["Strongest means of largest area. Widths aren't calculated, and a narrow line may stand taller.", "Only a few kinds of bond are examined in naming a mode's motion, so it may also stretch others.", "Stability away from Γ wasn't calculated.", "The remaining notes are on the crystal's structure and ground state.", "The gap in r²SCAN is typically 20 to 30% too narrow, by our tests."], "caution": "Some of these results are doubtful; see the notes after them.", "structure": {"cell": {"a": 4.159, "c": 13.121}, "sites": [["Ba", "2a", 0, 0, 0], ["Sr", "2a", 0, 0, 0.2942], ["Zr", "2a", 0, 0, 0.6505], ["O", "2a", 0, 0, 0.4868], ["O", "2a", 0, 0, 0.8095], ["O", "4b", 0, 0.5, 0.1544]], "relaxed_in": "r²SCAN", "starting_structure": "a calculated one from the Alexandria database"}, "values": {"lines_allowed_by_symmetry": 12, "strongest_line_cm-1": 570, "strongest_line_percent_of_area": 47, "strongest_line_efficiency_1e-9_per_cm_per_sr": 42, "total_efficiency_1e-9_per_cm_per_sr": 89, "lines": [{"frequency_cm-1": 19, "symmetry": "E", "area_percent_of_strongest": null, "kinetic_energy_and_motion": "Sr 50%, O 48%"}, {"frequency_cm-1": 98, "symmetry": "E", "area_percent_of_strongest": 22, "kinetic_energy_and_motion": "Ba 58%, O 24%"}, {"frequency_cm-1": 161, "symmetry": "A1", "area_percent_of_strongest": 5, "kinetic_energy_and_motion": "Sr 41%, O 30%, Zr 23%"}, {"frequency_cm-1": 164, "symmetry": "E", "area_percent_of_strongest": 4, "kinetic_energy_and_motion": "O 63%, Zr 24%"}, {"frequency_cm-1": 174, "symmetry": "A1", "area_percent_of_strongest": 12, "kinetic_energy_and_motion": "Ba 57%, Sr 35%"}, {"frequency_cm-1": 217, "symmetry": "E", "area_percent_of_strongest": "<1", "kinetic_energy_and_motion": "O 56%, Zr 42%"}, {"frequency_cm-1": 225, "symmetry": "E", "area_percent_of_strongest": 48, "kinetic_energy_and_motion": "O 95%"}, {"frequency_cm-1": 238, "symmetry": "B1", "area_percent_of_strongest": "<1", "kinetic_energy_and_motion": "O 100%"}, {"frequency_cm-1": 309, "symmetry": "A1", "area_percent_of_strongest": 3, "kinetic_energy_and_motion": "O 51%, Zr 48%; stretches Zr–O"}, {"frequency_cm-1": 431, "symmetry": "A1", "area_percent_of_strongest": 12, "kinetic_energy_and_motion": "O 99%; stretches Zr–O"}, {"frequency_cm-1": 548, "symmetry": "E", "area_percent_of_strongest": 5, "kinetic_energy_and_motion": "O 97%; stretches Zr–O"}, {"frequency_cm-1": 570, "symmetry": "A1", "area_percent_of_strongest": 100, "kinetic_energy_and_motion": "O 99%; stretches Zr–O"}], "optical_modes_by_where_symmetry_allows_them": {"Raman": "B1", "Raman and infrared": "5A1 + 6E"}, "mean_electronic_permittivity": 4.03}, "ground_state": {"method": "r²SCAN", "program": "dft", "energy_above_hull_meV_per_atom": 48, "magnetic_order": "none"}, "notes_on_the_results": {"notes": ["Its lines under 50 cm⁻¹ aren't counted among the strongest, in the shares or in the efficiencies. They lie close to the laser's own line, and their areas go nearly as the inverse square of an unsure frequency. As calculated, and in percent of the strongest line above 50 cm⁻¹, the area is 465 at 19 cm⁻¹.", "In the vibration at 570 cm⁻¹, with the largest move of an atom taken as 0.1 Å, the first-order changes of length include 0.00 to +0.10 Å for Zr–O (2.08 to 2.15 Å long, and changing most at 2.09), −0.10 to 0.00 Å for Ba–O (2.50 to 2.95 Å long, and changing most at 2.50) and −0.05 to +0.01 Å for Sr–O (2.53 to 2.95 Å long, and changing most at 2.53).", "For the three strongest lines above 50 cm⁻¹, the sites with at least 15% of the kinetic energy are: O2 (76%) and O1 (22%) in the A1 line at 570 cm⁻¹; O1 (69%) and O2 (24%) in the E line at 225 cm⁻¹; Ba (58%) in the E line at 98 cm⁻¹. An element's sites are numbered in the structure's order.", "The lowest frequency is too near zero to tell whether the crystal would distort, since for such a vibration a real one under 20 cm⁻¹ can't be told from an imaginary one.", "The polar mode at 19 cm⁻¹ is so soft that a small error in the forces would move it far.", "Polar modes are given at their transverse frequencies, with only the Raman area that is scattered within about 15 cm⁻¹ of those. Their longitudinal and oblique waves scatter at other frequencies, up to 688 cm⁻¹, and are left out of the lines, the total and the shares."]}, "run_times": {"this_property": ["r²SCAN DFPT Γ-point phonons, permittivity and Born charges with their ground state (7 atoms, 100 k-points, further k-points of its own for the field's response): 58 s on 4 vCPUs (Intel Xeon).", "r²SCAN DFPT Raman tensors and χ⁽²⁾ with their ground state (7 atoms, 4×4×4 k-mesh, 6×6×6 k-mesh for the density and further k-points of its own for the field's response): 39 s on 16 vCPUs (Intel Xeon).", "Together these used 14 vCPU-minutes."]}}